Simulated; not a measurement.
{"formula": "NaNiIO6", "space_group": "P312", "property": "phonon spectrum", "method": {"name": "harmonic phonons by finite displacements in r²SCAN", "program": "The DFT code for the forces and phonopy 4.13 for the dynamical matrices, with our own scripts for the force constants, their interpolation and the sums", "known_error": "In our tests of r²SCAN on insulators without moments, the highest optical frequency at Γ, without any longitudinal shift, was typically 1.3% from the measured one (91 crystals) and the entropy at 298 K 1.2% (62), with nine in ten within about 6 and 4%, but one soft polar mode was 30% too low. Those tests had phonopy's usual interpolation, and not this one, which hasn't been tested against measurement. It's least sure for the softest sound waves, which it can make too stiff or too soft, and so for the displacements, above all in layers, chains or molecules."}, "notes": ["The force constants are from frozen waves at 4 distinct wavevectors, on a superlattice that is at least 9 Å across.", "The LO–TO splitting is from Born charges and ε∞ found by perturbation theory with r²SCAN.", "The optical frequencies at Γ are without the shift of the longitudinal modes.", "On a superlattice under 10 Å across the displacements may be off by 5% or more, since it has few of the long waves on which they rest.", "The sums over the modes are given whether or not the crystal survives to each temperature, and leave out anharmonicity and thermal expansion.", "An instability between the calculated wavevectors could be missed, as could a weak one to a uniform strain.", "The Debye temperature is that of a Debye spectrum with the same mean frequency, and can lie far from the usual one, which rests on the sound waves.", "The values leave out spin–orbit coupling.", "The remaining notes are on the crystal's structure and ground state.", "The gap in r²SCAN is typically 20 to 30% too narrow, by our tests."], "structure": {"cell": {"a": 4.935, "c": 5.189}, "sites": [["Na", "1a", 0, 0, 0], ["Ni", "1d", "1/3", "2/3", 0.5], ["I", "1f", "2/3", "1/3", 0.5], ["O", "6l", 0.003, 0.3737, 0.7019]], "relaxed_in": "r²SCAN", "starting_structure": "a calculated one from the Materials Project"}, "values": {"has_imaginary_modes": false, "highest_frequency_cm-1": 729, "optical_frequencies_at_gamma_cm-1": [163, 163, 186, 232, 247, 247, 285, 348, 348, 348, 392, 392, 524, 524, 539, 539, 591, 603, 634, 634, 676, 692, 715, 715], "highest_longitudinal_frequency_at_gamma_cm-1": 729, "frequencies_at_zone_boundary_cm-1": {"A": [45, 45, 74, 155, 155, 232, 234, 240, 240, 282, 345, 351, 351, 393, 393, 526, 526, 538, 538, 595, 601, 636, 636, 692, 704, 714, 714], "M": [84, 112, 130, 159, 162, 191, 223, 256, 260, 296, 297, 315, 333, 394, 402, 517, 546, 562, 573, 587, 611, 650, 655, 657, 692, 717, 728], "L": [88, 94, 146, 158, 176, 180, 229, 251, 256, 294, 296, 311, 335, 396, 407, 518, 543, 560, 575, 580, 608, 651, 657, 669, 691, 717, 718]}, "dispersion_cm-1": {"(ζ, 0, 0)": {"ζ = 0": [0, 0, 0, 163, 170, 186, 232, 247, 251, 285, 348, 349, 364, 392, 397, 524, 538, 539, 591, 603, 607, 634, 641, 676, 692, 715, 729], "ζ = 1/4*": [49, 71, 137, 156, 166, 187, 202, 253, 254, 283, 326, 349, 353, 387, 396, 521, 542, 549, 584, 594, 610, 641, 648, 668, 692, 716, 728], "ζ = 1/2": [84, 112, 130, 159, 162, 191, 223, 256, 260, 296, 297, 315, 333, 394, 402, 517, 546, 562, 573, 587, 611, 650, 655, 657, 692, 717, 728]}, "(ζ, ζ, 0)": {"ζ = 0": [0, 0, 0, 163, 170, 186, 232, 247, 251, 285, 348, 349, 364, 392, 397, 524, 538, 539, 591, 603, 607, 634, 641, 676, 692, 715, 729], "ζ = 1/3*": [111, 129, 150, 157, 165, 192, 216, 224, 246, 288, 305, 328, 356, 383, 397, 518, 552, 558, 567, 586, 611, 652, 654, 657, 692, 721, 724], "ζ = 1/2": [84, 112, 130, 159, 162, 191, 223, 256, 260, 296, 297, 315, 333, 394, 402, 517, 546, 562, 573, 587, 611, 650, 655, 657, 692, 717, 728]}, "(0, 0, ζ)": {"ζ = 0": [0, 0, 0, 163, 163, 224, 232, 247, 247, 291, 348, 349, 349, 392, 392, 524, 524, 539, 539, 592, 603, 634, 634, 692, 704, 715, 715], "ζ = 1/4*": [32, 35, 52, 159, 160, 227, 234, 242, 245, 287, 346, 348, 352, 391, 394, 525, 526, 538, 539, 593, 602, 634, 636, 692, 704, 714, 715], "ζ = 1/2": [45, 45, 74, 155, 155, 232, 234, 240, 240, 282, 345, 351, 351, 393, 393, 526, 526, 538, 538, 595, 601, 636, 636, 692, 704, 714, 714]}}, "density_of_states": {"bin_width_cm-1": 40, "percent_of_modes": [0, 3, 4, 7, 8, 5, 7, 7, 7, 6, 2, 0, 2, 9, 8, 5, 10, 9, 3]}, "mean_frequency_cm-1": 411, "mean_frequency_by_element_cm-1": {"Na": 174, "Ni": 368, "I": 264, "O": 482}, "debye_temperature_of_the_mean_frequency_K": 788, "widest_gap_cm-1": 110, "branch_groups": [{"branches": 9, "range_cm-1": [0, 270], "kinetic_energy_percent": {"O": 36, "Na": 33, "I": 21, "Ni": 10}}, {"branches": 4, "range_cm-1": [277, 368], "kinetic_energy_percent": {"O": 73, "Ni": 16, "I": 10}}, {"branches": 2, "range_cm-1": [383, 407], "kinetic_energy_percent": {"O": 63, "Ni": 25, "I": 11}}, {"branches": 6, "range_cm-1": [517, 611], "kinetic_energy_percent": {"O": 88, "Ni": 10}}, {"branches": 4, "range_cm-1": [634, 704], "kinetic_energy_percent": {"O": 88}}, {"branches": 2, "range_cm-1": [713, 729], "kinetic_energy_percent": {"O": 91}}], "zero_point_energy_meV_per_atom": 76.4, "vibrational_free_energy_meV_per_atom": {"50 K": 76, "100 K": 75, "200 K": 68, "298 K": 54, "600 K": -22, "1000 K": -177}, "vibrational_entropy_J_per_K_mol_atoms": {"50 K": 1.0, "100 K": 3.7, "200 K": 10.4, "298 K": 16.6, "600 K": 31.0, "1000 K": 42.9}, "isochoric_heat_capacity_J_per_K_mol_atoms": {"50 K": 2.1, "100 K": 6.3, "200 K": 13.3, "298 K": 17.7, "600 K": 22.6, "1000 K": 24.1}, "isochoric_specific_heat_at_298_K_J_per_g_K": 0.524, "mean_on_site_force_constant_N_per_m": {"Na": 43, "Ni": 582, "I": 810, "O": 252}, "rms_displacement_along_one_axis_at_298_K_Å": {"Na": 0.115, "Ni": 0.068, "I": 0.066, "O": 0.086}, "rms_displacement_along_one_axis_at_0_K_Å": {"Na": 0.067, "Ni": 0.035, "I": 0.03, "O": 0.054}, "rms_displacement_by_axis_at_298_K_Å": {"Na": {"c": 0.105, "perpendicular to c": 0.12}, "Ni": {"c": 0.082, "perpendicular to c": 0.059}, "I": {"c": 0.08, "perpendicular to c": 0.057}, "O": {"c": 0.096, "perpendicular to c": 0.081}}}, "ground_state": {"method": "r²SCAN", "program": "dft", "energy_above_hull_meV_per_atom": 0, "magnetic_order": "none"}, "notes_on_the_results": {"notes": ["For the interpolation, each force constant, apart from the dipoles' part, which is summed by Ewald's method, is shared among its pair's periodic images, with weights that fall as the seventh power of their distance, and the shares are then adjusted to meet Born and Huang's conditions of rotational invariance and zero stress. That leaves the modes at the superlattice's own wavevectors as they were calculated.", "The zone's boundary is listed only where a wave doubles the cell. The softest mode there has 45% of its kinetic energy on I, 34% on O and 21% on Ni, and moves the atoms mostly perpendicular to c.", "The dispersion's lines are in the reciprocal axes of the conventional cell, and run from Γ up to the wave that doubles the primitive cell. A point with * is interpolated, which is least sure for the lowest branches, and can make a real mode imaginary, or an imaginary one real. At ζ = 0 the longitudinal modes have their shift for that direction. On a superlattice under 10 Å across, a low mode with * can be off by half or more, as one was in our test of HfVGe."]}, "run_times": {"this_property": ["r²SCAN single point, 13 runs (9 atoms, 216 k-points): 18 to 34 s each on 4 vCPUs (AMD EPYC), summing to 4.9 min.", "r²SCAN single point, 34 runs (18 atoms, 108 k-points): 10 to 18 s each on 16 vCPUs (AMD EPYC), summing to 7.6 min.", "r²SCAN DFPT permittivity and Born charges with their ground state (9 atoms, 150 k-points, further k-points of its own for the field's response): 13 s on 16 vCPUs (AMD EPYC).", "phonopy, phonon spectrum and thermal properties from given force constants (9 atoms): 4 s on 4 vCPUs (AMD EPYC).", "phonopy, phonon spectrum and thermal properties from given force constants (9 atoms): 22 s on 1 vCPU (Intel Xeon).", "phonopy, phonon density of states from given force constants (9 atoms): 9 s on 1 vCPU (Intel Xeon).", "phonopy, phonon dispersion from given force constants (9 atoms): 1 s on 1 vCPU (Intel Xeon).", "Together these used 2.4 vCPU-hours."]}}